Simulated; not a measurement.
{"formula": "K2TmPuO6", "space_group": "Fm-3m", "property": "magnetic ground state among collinear orders", "method": {"name": "r²SCAN", "program": "our DFT code", "known_error": "On compounds of Ce, Yb and the actinides in our tests, it told rightly whether a magnet has a net moment or is an antiferromagnet in 29 of 41, and gave moments to 30 of 43 that have no magnetic order."}, "notes": ["The moments are spins alone, and a site's is that within a sphere whose radius is about 0.4 of its atom's shortest bond.", "The values with spin–orbit coupling rest on a further run, with no atom moved and the spins started along c. All the others leave it out. That run, and the one without it on the same k-points, are VASP's in r²SCAN, since our DFT code can't add it with our PAW files that hold 4f electrons in the core. VASP's hold them there too. A small change in an actinide's spin doesn't show that the coupling matters little.", "Tm is calculated as trivalent, with its 4f electrons held in the core, so their moment and levels are left out. Its PAW file is pslibrary's, regenerated with an added f projector that was set by agreement with VASP.", "Tm's empty 4f level may really lie below the conduction band, and narrow the gap.", "A partly filled 5f shell has several states in r²SCAN, and a calculation can end in one that is up to 0.1 eV per atom above the lowest, with another gap and another ranking of the magnetic orders.", "The moments on plutonium are the spins alone, without the orbital moment, which opposes the spin and is usually as large or larger. The real moments on plutonium, and their order, may be quite different, or they may vanish.", "r²SCAN puts the filled 5f levels of plutonium too high and the empty ones too low, so the real gap may be much wider than r²SCAN's, as it was by 1.5 to 2 eV in our tests of three dioxides.", "With spin–orbit coupling a gap in r²SCAN is usually too narrow, so it needn't be nearer the real one than the gap without.", "The ground state's values with spin–orbit coupling are our DFT code's without it, plus the changes that VASP finds in r²SCAN, since our DFT code can't add it with our PAW files that hold 4f electrons in the core."], "caution": "Some of these results are doubtful; see the notes after them.", "structure": {"cell": {"a": 8.409}, "sites": [["K", "8c", 0.25, 0.25, 0.25], ["Tm", "4a", 0, 0, 0], ["Pu", "4b", 0.5, 0.5, 0.5], ["O", "24e", 0.2619, 0, 0]], "relaxed_in": "r²SCAN", "starting_structure": "a calculated one from the Alexandria database"}, "values": {"magnetic_order_without_4f_moments": "antiferromagnetic", "kind_of_order_is_decided_in_this_method": true, "net_moment_without_4f_moments_μB_per_formula_unit": 0.0, "site_moments_without_4f_moments_μB": {"Pu": [1.17, -1.17], "O": [0.06, -0.06]}, "with_spin_orbit": {"sizes_of_spin_moments_without_4f_moments_μB": {"Pu": 1.09}}, "without_it_on_the_same_k_points": {"sizes_of_spin_moments_without_4f_moments_μB": {"Pu": 1.15}}, "list_of_orders": [{"order": "the ground state's order (spins opposed in half of the Pu–Pu pairs at 5.95 Å)", "energy_meV_per_magnetic_atom": -3.3}, {"order": "parallel spins", "energy_meV_per_magnetic_atom": 0}, {"order": "spins opposed in 2/3 of the Pu–Pu pairs at 5.95 Å", "energy_meV_per_magnetic_atom": 0.2}, {"order": "no moments", "energy_meV_per_magnetic_atom": 701}]}, "ground_state": {"method": "r²SCAN", "program": "our DFT code", "energy_above_hull_meV_per_atom": 0}, "notes_on_the_results": {"notes": ["By their coarse meshes of k-points, the list's energies can be several meV off.", "Spins are opposed in half of the Pu–Pu pairs at 5.95 Å and in all at 8.41 Å. The spins form alternating (111) layers, 4.9 Å apart.", "This is the lowest state found from four collinear starts. The list's distances and energies, per Pu, are from rougher runs with fewer k-points, on the structure relaxed from parallel spins. With the full k-points, and relaxed only where that promised a gain, this state lies 3.4 meV per Pu below parallel spins. Relaxing this order promised next to no gain, so its structure is the one to which the parallel start relaxed. In the list, the state at +701 is a metal.", "The ground state's band edges weren't searched for again with spin–orbit coupling, so its gap with that may be too wide."]}}